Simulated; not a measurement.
{"material": "A free film of monoclinic (P2₁/c) ZrO2 with (001) faces, 6 layers of cations thick, in a 2×1 cell, at its crystal's own lattice, bare, doped with 1 × (1 Be for Zr and 1 O vacancy) in the cell", "series": ["A free film of ZrO2, 6 layers of cations thick, with 4 in each, at its crystal's own lattice, doped with 1 × (1 Be for Zr and 1 O vacancy) in the cell. What changes is the phase and its face.", "A free film of monoclinic (P2₁/c) ZrO2 with (001) faces, 6 layers of cations thick, in a 2×1 cell, at its crystal's own lattice, bare, doped with 1 × (a dopant's neutral group) in the cell. What changes is the dopant.", "A free film of a compound in the phase monoclinic (P2₁/c) with (001) faces, 6 layers of cations thick, in a 2×1 cell, at its crystal's own lattice, bare, doped with 1 × (1 Be for the host's cation and 1 O vacancy) in the cell. What changes is the compound."], "method": "Plane-wave PAW DFT in VASP 6.6.1, with static nuclei and a 600 eV cutoff, on a neutral periodic film of Zr23BeO47 with 14 Å of vacuum and a dipole correction. It was cut from the crystal's r²SCAN+rVV10 structure (indexed on a cell of 5.130, 5.234 and 5.291 Å at 90.0°, 99.1° and 90.0°), with a face of 10.259 × 5.234 Å at 90.0°. Energies are on a 1×2 k-mesh that is shifted off Γ. Levels are on a 1×2 one with Γ, which can miss a band's edge, and so are HSE06's energies, as differences from r²SCAN+rVV10's. One-shot HSE06 is HSE06's energy and levels on r²SCAN+rVV10's orbitals, without self-consistency. There is no vibrational energy, substrate or electrode. The cell has 24 cation sites, 4 in each layer, so the dopants aren't dilute. At each depth the learned potential PET-MAD, with an electrostatic term of ours, searched their sites and surroundings, from the undoped film's r²SCAN+rVV10 structure. The dopants stay in the named layers of cations, or for an anion beside them, and anything that only balances their charge may lie about a layer further. The middle is only 2 layers under a face's, so it isn't the bulk. It is both central layers, which dopants may share, so the sign of the vacuum's step there can depend on which the search took. r²SCAN+rVV10 relaxed the lowest few, with every atom free and steps from PET-MAD, and the other functionals' values are single points on the lowest that keeps the phase, or failing that the lowest. For the solution energy the undoped film takes up 1 cation of wurtzite BeO and gives off 1 cation of monoclinic ZrO2. By our own mark, a doped film keeps its phase if the bonds of the half of its cations that lie furthest from the dopants are, as vectors, within 0.16 Å of the undoped film's on average.", "known_errors": ["r²SCAN+rVV10's segregation energies, against 4 estimated from annealed surfaces (Y in ZrO2 and Al2O3, Ca in MgO and Mg in Al2O3): 143% off on average (our mark is 50%), and 3 are too large in size; 4 of 4 have the right sign. This missed our marks. Their trends across dopants, and the solution energies, are unchecked.", "The crystals' ionisation energies in HSE06, one-shot or self-consistent, against 9 from photoemission on oxides and GaN: 7% off on average (our mark is 10%), and 3 are too large in size; the changes between them are 71% off (mark 50%), and 24 of 27 go the right way. This missed our marks.", "A search with twice the effort, from another seed, found a lower form, by over 0.05 eV a cell, in 3 of 35 of the dopants' depths that keep their phase. The largest gain was 1.05 eV a cell, or 70% of their mean solution energy.", "In PBEsol, Quantum ESPRESSO's energies for each area differ from VASP's by 1.1% on average, in 82 of our bare films.", "On average over the 319 of our bare ZrO2 films that had both, one-shot HSE06 differs from self-consistent HSE06 by 0.2% in the energy for each area, +0.05 eV (+0.6%) in the ionisation energy and +0.12 eV (+2.4%) in the gap.", "A dopant's own empty level may be further off. One-shot gaps are wider than self-consistent ones by 10% in TiO2, 32% in CeO2, and within 5% of them in our other compounds that had both.", "A doped film often has several nearly tied forms, and which is lowest can change the vacuum's step by 1 eV, or as much as its whole size."], "doubts": ["Some of these results are doubtful; see the notes after them."], "thickness_at_the_crystal's_density_nm": 1.57, "segregation_energy_eV_per_Be": {"about": "The film's energy with the dopants there, over that with them in its middle.", "in the top layer": {"r²SCAN+rVV10": -1.868, "r²SCAN": -1.786, "PBEsol": -1.695, "LDA": -1.841, "one-shot HSE06": -1.785, "methods_agree_on_the_sign": "yes"}, "in the second layer": {"r²SCAN+rVV10": -0.673, "r²SCAN": -0.668, "PBEsol": -0.674, "LDA": -0.616, "one-shot HSE06": -0.723, "methods_agree_on_the_sign": "yes"}}, "about_the_edges": "Against the vacuum beside each face. The film's own edges are its last filled and first empty levels, wherever in the film they lie.", "the_undoped_film's_own_edges_eV": {"r²SCAN+rVV10": {"top": {"ionisation_energy": 8.11, "electron_affinity": 3.84}, "bottom": {"ionisation_energy": 8.11, "electron_affinity": 3.84}, "gap": 4.27}, "one-shot HSE06": {"top": {"ionisation_energy": 8.86, "electron_affinity": 3.36}, "bottom": {"ionisation_energy": 8.87, "electron_affinity": 3.37}, "gap": 5.5}}, "about_the_sites": "Coordinations are Hoppe's effective ones, with their weighted bond lengths, and charges are Bader's. A vacancy's place is the undoped film's O site that is left over when the others are paired with the doped film's anions. Those often move so that two or more sites share the vacancy, and another of them, a few Å away, could then as well have been given.", "with_the_dopants": {"in the top layer": {"search": "PET-MAD relaxed 581 starts, of which 1 left the phase, and r²SCAN+rVV10 relaxed 3. Of PET-MAD's starts, 9 came from the forms that like dopants or hosts take. The others ended +0.01 and +0.03 eV from this one.", "r²SCAN+rVV10_change_in_the_bonds_far_from_them_A": 0.01, "that_change_in_each_layer_from_the_top_A": [0.5, 0.1, 0.03, 0.01, 0.01, 0.0], "solution_energy_eV_per_Be": {"r²SCAN+rVV10": 0.637, "r²SCAN": 0.633, "PBEsol": 0.664, "LDA": 0.664, "one-shot HSE06": 0.655, "methods_agree_on_the_sign": "yes"}, "the_film's_own_edges_eV": {"r²SCAN+rVV10": {"top": {"ionisation_energy": 7.74, "electron_affinity": 3.53}, "bottom": {"ionisation_energy": 8.03, "electron_affinity": 3.82}, "gap": 4.21}, "one-shot HSE06": {"top": {"ionisation_energy": 8.53, "electron_affinity": 3.05}, "bottom": {"ionisation_energy": 8.82, "electron_affinity": 3.34}, "gap": 5.48}}, "r²SCAN+rVV10_sites": [{"what": "Be", "depth_under_the_top_layer_A": 0.1, "coordination": 2.9, "bond_A": 1.553, "bader_charge_e": 1.72}, {"what": "O vacancy", "depth_under_the_top_layer_A": -1.18, "distances_to_those_before_A": [2.78]}]}, "in the second layer": {"search": "PET-MAD relaxed 592 starts, of which 28 left the phase, and r²SCAN+rVV10 relaxed 2. Of PET-MAD's starts, 20 came from the forms that like dopants or hosts take. The others ended +0.09 eV from this one.", "r²SCAN+rVV10_change_in_the_bonds_far_from_them_A": 0.05, "that_change_in_each_layer_from_the_top_A": [0.43, 0.81, 0.22, 0.07, 0.04, 0.02], "solution_energy_eV_per_Be": {"r²SCAN+rVV10": 1.832, "r²SCAN": 1.751, "PBEsol": 1.685, "LDA": 1.888, "one-shot HSE06": 1.718, "methods_agree_on_the_sign": "yes"}, "change_from_the_undoped_film_in_the_top's_vacuum_over_the_bottom's_eV": {"r²SCAN+rVV10": -0.04, "r²SCAN": -0.04, "PBEsol": -0.05, "LDA": -0.05}, "the_film's_own_edges_eV": {"r²SCAN+rVV10": {"top": {"ionisation_energy": 8.07, "electron_affinity": 3.87}, "bottom": {"ionisation_energy": 8.11, "electron_affinity": 3.91}, "gap": 4.2}, "one-shot HSE06": {"top": {"ionisation_energy": 8.82, "electron_affinity": 3.39}, "bottom": {"ionisation_energy": 8.87, "electron_affinity": 3.43}, "gap": 5.43}}, "r²SCAN+rVV10_sites": [{"what": "Be", "depth_under_the_top_layer_A": 3.07, "coordination": 3.9, "bond_A": 1.683, "bader_charge_e": 1.74}, {"what": "O vacancy", "depth_under_the_top_layer_A": 1.38, "distances_to_those_before_A": [2.58]}]}, "in the middle": {"search": "PET-MAD relaxed 603 starts, of which 235 left the phase, and r²SCAN+rVV10 relaxed 6. Of PET-MAD's starts, 16 came from the forms that like dopants or hosts take. The others ended -0.61 (out of the phase), -0.32 (out of the phase), +0.00, +0.09 and +0.19 eV from this one.", "r²SCAN+rVV10_change_in_the_bonds_far_from_them_A": 0.13, "that_change_in_each_layer_from_the_top_A": [0.23, 0.31, 0.6, 0.24, 0.07, 0.03], "solution_energy_eV_per_Be": {"r²SCAN+rVV10": 2.505, "r²SCAN": 2.419, "PBEsol": 2.359, "LDA": 2.505, "one-shot HSE06": 2.441, "methods_agree_on_the_sign": "yes"}, "change_from_the_undoped_film_in_the_top's_vacuum_over_the_bottom's_eV": {"PBEsol": 0.25, "LDA": 0.24}, "the_film's_own_edges_eV": {"r²SCAN+rVV10": {"top": {"ionisation_energy": 8.15, "electron_affinity": 4.23}, "bottom": {"ionisation_energy": 7.88, "electron_affinity": 3.97}, "gap": 3.92}, "one-shot HSE06": {"top": {"ionisation_energy": 8.92, "electron_affinity": 3.76}, "bottom": {"ionisation_energy": 8.65, "electron_affinity": 3.5}, "gap": 5.15}}, "r²SCAN+rVV10_sites": [{"what": "Be", "depth_under_the_top_layer_A": 4.87, "coordination": 3.0, "bond_A": 1.57, "bader_charge_e": 1.73}, {"what": "O vacancy", "depth_under_the_top_layer_A": 5.76, "distances_to_those_before_A": [2.81]}]}}, "r²SCAN+rVV10_structure_with_the_dopants_in_the_top_layer": {"cell_A": [[10.259, 0.0, 0.0], [0.0, 5.234, 0.0], [0.0, 0.0, 29.3]], "fractional_positions": {"O": "0.7057 0.7161 0.7610; 0.4771 0.2513 0.7550; 0.9479 0.1722 0.7533; 0.9461 0.6304 0.7042; 0.4585 0.7253 0.7008; 0.7219 0.2138 0.6899; 0.2310 0.3002 0.6838; 0.2302 0.8170 0.6736; 0.7153 0.7252 0.6691; 0.9778 0.2154 0.6658; 0.4816 0.2508 0.6631; 0.9819 0.7795 0.6122; 0.4801 0.7809 0.6108; 0.7750 0.2392 0.5969; 0.2762 0.2554 0.5949; 0.2398 0.7472 0.5850; 0.7447 0.7393 0.5824; 0.0351 0.2202 0.5718; 0.5425 0.2011 0.5702; 0.0172 0.7057 0.5216; 0.5161 0.7022 0.5212; 0.8175 0.2456 0.5066; 0.3185 0.2439 0.5056; 0.2801 0.7505 0.4960; 0.7826 0.7535 0.4931; 0.0823 0.2898 0.4794; 0.5830 0.2899 0.4782; 0.0561 0.7883 0.4302; 0.5635 0.7799 0.4295; 0.8573 0.2522 0.4171; 0.3594 0.2434 0.4163; 0.3204 0.7372 0.4076; 0.8229 0.7495 0.4025; 0.1206 0.2045 0.3890; 0.6196 0.2231 0.3871; 0.1219 0.7344 0.3366; 0.6202 0.7886 0.3325; 0.8880 0.2589 0.3305; 0.3750 0.1804 0.3272; 0.3798 0.6899 0.3225; 0.8760 0.7648 0.3118; 0.1573 0.2816 0.2955; 0.6513 0.3374 0.2933; 0.1033 0.7786 0.2457; 0.3913 0.8386 0.2407; 0.6706 0.8304 0.2394; 0.8995 0.2837 0.2390", "Zr": "0.8329 0.9238 0.7258; 0.6012 0.4857 0.7225; 0.3681 0.0670 0.7108; 0.3414 0.5504 0.6419; 0.8631 0.5169 0.6391; 0.1278 0.0482 0.6314; 0.6299 0.0217 0.6299; 0.3904 0.9559 0.5521; 0.8919 0.9550 0.5513; 0.1679 0.4558 0.5392; 0.6663 0.4531 0.5392; 0.4304 0.5386 0.4617; 0.9307 0.5375 0.4610; 0.2078 0.0341 0.4493; 0.7102 0.0427 0.4482; 0.4691 0.9536 0.3724; 0.9746 0.9569 0.3699; 0.2546 0.4393 0.3586; 0.7395 0.4797 0.3578; 0.2483 0.9291 0.2823; 0.0081 0.5129 0.2779; 0.7828 0.0664 0.2739; 0.5353 0.6499 0.2727", "Be": "0.9867 0.3514 0.7153"}}, "notes_on_the_results": {"doubts": ["The film with the dopants in the middle is only metastable. Another, in which the bonds far from them change by 0.35 Å, lies 0.61 eV a cell lower in r²SCAN+rVV10. No barrier towards the lower film was calculated, so this one may only rest on a shoulder on the way there.", "The undoped film may have such a lower form too, whether or not its own record has found one, so this doesn't show that the dopants cause it."]}, "run_times": ["a crystal's r²SCAN+rVV10 relaxation in VASP, with steps from PET-MAD, 10 runs (12 to 24 atoms): 274 to 1,537 s each on 16 vCPUs (AMD EPYC, Intel Xeon).", "a search of the faces with the learned potential PET-MAD, 4 runs (36 to 72 atoms): 185 to 308 s each on 16 vCPUs (AMD EPYC, Intel Xeon).", "a film's r²SCAN+rVV10 relaxation in VASP, with steps from PET-MAD, 15 runs (36 to 72 atoms): 556 to 2,186 s each on 16 vCPUs (AMD EPYC, Intel Xeon).", "a crystal's r²SCAN+rVV10 relaxation in VASP, with steps from PET-MAD, 3 runs (4 to 12 atoms): 88 to 446 s each on 8 vCPUs (AMD EPYC, Intel Xeon).", "a search of the dopants' sites with the learned potential PET-MAD, 12 runs (71 atoms): 164 to 393 s each on 32 vCPUs (AMD EPYC, Intel Xeon).", "a search of the dopants' sites with the learned potential PET-MAD, 11 runs (71 atoms): 23 to 218 s each on 8 vCPUs (AMD EPYC, Intel Xeon).", "a film's single points in VASP, in r²SCAN+rVV10, r²SCAN, PBEsol and the LDA, with Bader's charges by critic2, 4 runs (71 to 72 atoms): 1,726 to 3,265 s each on 16 vCPUs (AMD EPYC, Intel Xeon).", "a film's one-shot HSE06 single point in VASP, after one in r²SCAN+rVV10, 4 runs (71 to 72 atoms): 957 to 1,255 s each on 16 vCPUs (AMD EPYC, Intel Xeon).", "a crystal's single points in VASP, in r²SCAN+rVV10, r²SCAN, PBEsol and the LDA, with Bader's charges by critic2, 2 runs (4 to 24 atoms): 53 to 558 s each on 8 vCPUs (AMD EPYC).", "a crystal's one-shot HSE06 single point in VASP, after one in r²SCAN+rVV10 (24 atoms): 138 s on 16 vCPUs (AMD EPYC).", "a crystal's one-shot HSE06 single point in VASP, after one in r²SCAN+rVV10, 2 runs (4 to 12 atoms): 38 to 197 s each on 8 vCPUs (AMD EPYC).", "a crystal's single points in VASP, in r²SCAN+rVV10, r²SCAN, PBEsol and the LDA, with Bader's charges by critic2 (12 atoms): 179 s on 16 vCPUs (AMD EPYC)."]}